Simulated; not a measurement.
{"formula": "MgNb2Co3Bi3", "space_group": "Cc", "property": "refractive index and optical absorption", "method": {"name": "r²SCAN by independent particles, moved to HSE06's gap, without excitons, local fields, phonons or spin–orbit coupling", "program": "dft", "known_error": "In our tests on 54 crystals with direct gaps over 1.2 eV, it missed the refractive index measured below the gap by 3% on average, while Abbe numbers were about a quarter too high, and absorption near the edge was often only half the measured."}, "notes": ["If p, d or f levels of Bi form a band edge, spin–orbit coupling mixes them, which can brighten a weak or forbidden transition, though not one that parity forbids.", "The onsets share the error of HSE06's gap. In our tests on eight compounds of Cr, Fe, Co or Ni without moments, HSE06's gap was always wider than the measured one, by 0.5 to 2.3 eV, about as much as it lay above plain r²SCAN's.", "Coordinates of k are in the reciprocal axes of the conventional cell.", "The remaining notes are on the crystal's structure and ground state.", "r²SCAN puts the magnetic metals Cr, Fe and Co too low in energy beside many of their compounds, so one that has been made can seem unstable, most of all where that element is among its competing phases."], "caution": "Some of these results are doubtful; see the notes after them.", "structure": {"cell": {"a": 7.438, "b": 12.885, "c": 7.434, "beta": 109.5}, "sites": [["Mg", "4a", 0, 0.0861, 0], ["Nb", "4a", 0.0004, 0.2514, 0.4909], ["Nb", "4a", 0.4909, 0.0837, 0.4914], ["Co", "4a", 0.1018, 0.4162, 0.3603], ["Co", "4a", 0.1279, 0.2602, 0.8598], ["Co", "4a", 0.138, 0.0952, 0.385], ["Bi", "4a", 0.2348, 0.0811, 0.75], ["Bi", "4a", 0.2504, 0.254, 0.2387], ["Bi", "4a", 0.2559, 0.4223, 0.7422]], "relaxed_in": "r²SCAN", "starting_structure": "a calculated one from the Open Quantum Materials Database"}, "values": {"refractive_index_at_long_wavelengths": 4.43, "electronic_permittivity": 19.6, "refractive_index_at_589_nm": 6.25, "refractive_index_at_589_nm_by_polarisation": {"at 9° from c": 6.07, "along b": 6.39, "nearly perpendicular to the bc plane": 6.3}, "birefringence_at_long_wavelengths": 0.017, "birefringence_at_589_nm": 0.315, "abbe_number": null, "onset_of_direct_absorption_at_1_per_μm_eV": 1.55, "onset_above_band_gap_eV": 0.19, "onset_of_direct_absorption_at_10_per_μm_eV": 1.8, "direct_absorption_at_589_nm_per_μm": 43, "efficiency_of_an_ideal_solar_cell_0.5_μm_thick_by_direct_absorption_percent": 27.1}, "ground_state": {"method": "r²SCAN", "program": "dft", "energy_above_hull_meV_per_atom": 68, "magnetic_order": "none"}, "notes_on_the_results": {"notes": ["Every transition is moved up by 0.33 eV, which makes the least direct gap 1.39 eV, as in HSE06. The band gap in HSE06 is 1.35 eV, and without phonons nothing is absorbed between the two.", "The transition across r²SCAN's least direct gap, at the zone-boundary point k = (0, 1, 0), is forbidden or nearly so: its Kane energy 2|p|²/m is under 0.01 eV. The first transition at that point whose mean Kane energy is 1 eV or more lies 1.04 eV higher.", "The polarisations' onsets lie close together: their spread, from where one reaches 1 per μm to where all do, is 0.06 eV.", "Up to 8 eV, the mean ε₂, smoothed by 0.1 eV, has a peak of 29 at 2.6 eV.", "Light of 589 nm lies above the direct gap, so the index there is the real part of a complex one, which we haven't tested and which can change fast with the wavelength. The mean index doesn't rise from 656 nm to 486, where it is 6.36 and 5.12, so it has no Abbe number.", "Sunlight (AM1.5G) offers 34.6 mA/cm² above the band gap of 1.35 eV, of which a film 500 nm thick on a mirror, with no reflection at its front, absorbs 28.0. With only the radiative loss of a perfect absorber with that gap, a film's efficiency would be 27.1%.", "Spin–orbit coupling, which is left out, narrows the least direct gap by 0.06 eV, and may move the onsets by as much.", "The remaining notes are on the crystal's structure and ground state.", "Spin–orbit coupling narrows the gap in r²SCAN little, if at all. In our tests on such compounds of Pb, Bi or Po, that gap was typically 20 to 30% narrower than HSE06's, which may itself be too wide."]}, "run_times": {"this_property": ["HSE06 single point with band energies (18 atoms, 60 k-points, bands at 8 k-points): 4.6 min on 16 vCPUs (Intel Xeon).", "r²SCAN single point with independent-particle optics (18 atoms, 60 k-points, 30-point k-mesh for the optics, 248 bands, k·p interpolation between the k-points): 6.8 min on 4 vCPUs (Intel Xeon).", "r²SCAN single point with independent-particle optics (18 atoms, 60 k-points, 1 k-point for the optics, 75 empty bands): 2.8 min on 4 vCPUs (Intel Xeon).", "Together these used 1.9 vCPU-hours."]}}